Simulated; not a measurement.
{"material": "amorphous SiO₂/largely crystalline HfO₂ with an oxide layer of 75% Sn and 25% Sc", "family": "dipole layers between amorphous silica and largely crystalline hafnia", "design": {"dopant": "Sc", "codopant": "Sn", "share": 75}, "added_cations_1e14_per_cm2": {"Sc": 1.81, "Sn": 5.44}, "method": "Learned potentials made this structure. NEP89 quenched the two films, and PET-MAD relaxed them, and then, with every mass set to 25 u, melted the middle of the stack at 5000 K, held it at 3200 K for 4.5 ps, cooled it to 1400 K in 9 ps and then to 100 K, and relaxed it. r²SCAN at 500 eV (PAW, Γ point, dipole correction) then relaxed it for up to 12 steps, towards 0.12 eV/Å. Atoms tagged 0 stayed where the potentials put them, and those tagged 2 moved as one body. The undoped stacks' and crystalline oxides' values were calculated beforehand in the DFT code, with the same PAW files. A threshold shift is the vacuum step of a blank, which is the same stack with a layer of HfO₂, less this stack's.", "check_against_measurements": "This method missed its check: for six elements, differences between mean shifts were 0.32 V off, where 0.25 was allowed and predicting no change gives 0.44. That supports a large change's direction, and not its size. The other quantities are unchecked. Measured with Sc alone, in other stacks: −0.05 V for a whole film of its oxide, with fixed charge taken out (Adachi et al., ECS Transactions 11(4), 157, 2007). No measured shift was compared for Sn.", "limits": "There is no silicon channel, gate metal or fixed charge, and the layer was put at the interface by hand. The potentials have no explicit long-range electrostatics. PET-MAD's energies favour large dipoles more than r²SCAN's do, so it probably exaggerates differences between layers. The slab's free faces can set its gap. The melt's height is fixed by an assumed volume for each oxide, which the added thickness mostly repeats.", "note": "This is one small glass. Its step scatters from glass to glass by 0.6 to 1.2 V, depending on the layer, so only the mean of many is a prediction. A state's shares are as the DFT code divides it among the atoms, and another division would give other shares.", "zero_of_the_shifts": "The blank only adds HfO₂ to HfO₂, which should shift nothing, yet its vacuum step lies 0.26 ± 0.05 V from that of the stack with no layer, for an unknown cause. So the zero of these shifts is unsure by about that much, and those from the blank were mostly more negative than the measured ones. This layer's mean shift is negative from the blank and positive from the stack with no layer, so the calculation doesn't show which way it moves a threshold.", "threshold_shift_of_all_cells_V": {"mean": -0.063, "standard_error": 0.071, "cells": 120, "mean_from_the_stack_with_no_layer": 0.221}, "r2SCAN": {"vacuum_step_hafnia_less_silica_eV": -1.989, "slab_gap_eV": 3.019, "highest_filled_state_shares": {"Si": 0.0, "O": 0.96, "Hf": 0.02, "Sn": 0.01, "Sc": 0.0}, "lowest_empty_state_shares": {"Si": 0.02, "O": 0.57, "Hf": 0.07, "Sn": 0.33, "Sc": 0.02}, "threshold_shift_V": 0.742, "largest_force_left_eV_per_angstrom": 0.105, "dopants": {"Sc": {"effective_coordination_number": 3.99, "oxygen_bond_angstrom": 2.034, "share_of_its_oxygens_on_Si": 0.56, "share_of_its_oxygens_on_Hf": 0.44}, "Sn": {"effective_coordination_number": 5.33, "oxygen_bond_angstrom": 2.054, "share_of_its_oxygens_on_Si": 0.22, "share_of_its_oxygens_on_Hf": 0.74}}, "Si_O_Si_bridges": 41, "oxygens_on_one_Si": 14, "O_O_bonds": 0}, "structure_from_the_learned_potentials": {"cell_angstrom": [10.5, 10.5, 29.0], "elements": "Si O O O O O O Si O Si O O Si O Si Si O O O O O O O Si O Si Si Si O Si O O Si O Si O O O Si Si O O O O O O Si Si O O O O O O Si Si O O O O O Si Si O O O O Si O Si O Si Hf O O Hf O O Hf Hf Hf O O Hf O O Hf O O O O O O Hf Hf O O Hf O O O O O O O O Hf O O Hf O O Hf Hf O O Hf O O O O O O Hf O Hf O O O Hf O O O Hf Hf Hf Hf O O O O O Hf Hf O O Sn Sn O O O Sc O O O Sn O O O Sn Sn O O Sn O O Sc", "tags": "11101010101011101001100101010110001111101001011000011100110100110100000121111222111222112121221211121112111222122122121122212111121221212121222211111111111111111111111", "positions_angstrom": [[8.621, 3.015, 11.323], [3.085, 8.104, 11.348], [3.578, 3.201, 13.922], [4.388, 4.452, 6.002], [1.67, 8.539, 9.237], [7.135, 4.186, 5.935], [3.184, 0.495, 13.885], [8.097, 5.47, 6.31], [7.068, 2.814, 11.928], [2.338, 1.19, 5.746], [6.273, 1.353, 9.731], [5.652, 2.505, 7.379], [5.686, 6.295, 8.984], [7.099, 6.415, 9.77], [10.055, 2.599, 13.796], [0.326, 8.301, 8.371], [9.102, 1.31, 13.718], [5.387, 7.601, 7.98], [7.51, 8.94, 6.913], [8.657, 1.436, 10.842], [3.744, 6.1, 12.819], [2.685, 3.723, 7.714], [7.8, 0.941, 7.504], [2.632, 1.907, 13.533], [9.202, 10.196, 5.358], [7.026, 1.321, 11.157], [0.176, 9.542, 5.689], [3.397, 6.499, 11.239], [9.549, 5.746, 5.609], [2.205, 1.478, 10.604], [9.53, 6.296, 10.425], [5.148, 8.707, 5.718], [6.307, 1.23, 8.151], [0.181, 9.492, 7.303], [1.763, 8.867, 10.82], [5.707, 5.18, 14.634], [2.165, 5.487, 11.034], [4.527, 6.262, 10.1], [8.436, 5.515, 9.502], [5.132, 10.328, 5.974], [9.808, 3.393, 12.389], [1.743, 5.409, 5.774], [5.978, 4.854, 8.216], [2.475, 2.341, 11.942], [0.517, 6.892, 7.581], [3.399, 1.726, 9.502], [7.055, 6.166, 14.311], [0.481, 6.482, 6.007], [0.49, 7.967, 5.221], [2.345, 2.781, 5.289], [3.814, 0.568, 5.429], [8.482, 0.954, 16.227], [9.538, 8.518, 9.321], [1.134, 2.341, 14.016], [2.765, 4.144, 6.144], [6.256, 7.944, 6.649], [8.531, 4.019, 10.092], [4.501, 2.386, 18.628], [8.501, 5.274, 7.886], [1.908, 10.468, 11.046], [6.557, 0.323, 5.311], [7.849, 10.387, 6.242], [9.045, 0.193, 14.904], [0.424, 8.303, 11.544], [1.267, 0.123, 5.117], [1.107, 2.264, 9.631], [5.297, 0.058, 7.6], [2.272, 2.344, 8.459], [1.971, 1.234, 7.33], [5.749, 4.013, 6.825], [7.004, 6.656, 6.03], [9.501, 7.886, 10.833], [10.043, 2.187, 23.448], [4.81, 0.312, 19.971], [6.846, 3.962, 20.213], [1.179, 9.147, 16.209], [10.212, 7.419, 16.107], [3.646, 3.935, 23.875], [2.203, 7.434, 22.353], [4.794, 5.684, 23.441], [5.783, 5.574, 16.808], [10.059, 3.971, 19.802], [4.784, 9.857, 17.601], [10.042, 5.686, 23.457], [6.043, 5.685, 21.856], [6.085, 0.434, 23.822], [3.147, 3.867, 18.266], [4.661, 5.269, 18.69], [8.894, 7.437, 23.883], [4.311, 6.953, 16.606], [8.897, 0.443, 23.883], [9.964, 2.056, 17.945], [8.895, 3.934, 23.878], [4.792, 9.181, 23.447], [0.678, 9.111, 19.666], [0.793, 9.179, 21.871], [1.162, 5.402, 14.185], [0.542, 2.221, 19.68], [9.609, 3.461, 15.105], [0.836, 3.937, 23.821], [7.224, 7.561, 20.31], [6.344, 7.1, 13.225], [2.014, 0.271, 20.077], [3.321, 9.183, 22.059], [7.205, 6.103, 18.173], [2.107, 8.803, 18.145], [0.643, 5.586, 19.772], [8.573, 2.187, 22.059], [0.837, 0.436, 23.821], [7.459, 7.436, 22.35], [10.005, 0.36, 19.872], [3.645, 7.434, 23.874], [10.044, 9.185, 23.458], [6.176, 5.89, 19.869], [8.572, 9.188, 22.072], [3.317, 5.684, 22.058], [6.921, 9.029, 13.029], [0.8, 2.185, 21.866], [4.798, 7.624, 19.586], [7.316, 0.361, 20.19], [0.791, 5.689, 21.869], [3.324, 2.183, 22.065], [6.086, 3.941, 23.822], [6.13, 2.052, 19.769], [3.646, 0.432, 23.878], [6.057, 9.25, 19.575], [1.972, 5.646, 18.135], [6.406, 0.162, 12.044], [7.589, 9.103, 18.112], [7.46, 0.437, 22.355], [1.946, 7.374, 20.225], [8.571, 5.687, 22.068], [6.085, 7.431, 23.817], [8.767, 7.432, 17.6], [7.456, 3.937, 22.349], [3.366, 0.572, 18.519], [4.792, 2.184, 23.454], [9.977, 7.216, 19.232], [6.046, 2.191, 21.871], [0.062, 10.215, 15.064], [0.836, 7.436, 23.831], [6.046, 9.18, 21.864], [2.208, 3.934, 22.349], [2.209, 0.433, 22.35], [2.137, 3.979, 20.187], [6.82, 3.781, 16.332], [3.282, 7.192, 18.404], [4.217, 10.261, 15.521], [7.439, 2.0, 18.273], [4.118, 4.138, 16.491], [2.626, 8.388, 15.113], [2.25, 4.647, 12.804], [8.093, 9.478, 14.494], [10.132, 9.366, 17.791], [5.516, 1.283, 15.386], [8.711, 0.357, 18.255], [2.007, 2.231, 18.252], [8.516, 5.664, 13.909], [5.184, 8.988, 14.354], [10.045, 5.574, 15.209], [5.204, 3.156, 15.135], [2.554, 0.255, 16.567], [8.294, 8.423, 11.718], [8.615, 3.124, 16.931], [9.375, 5.097, 17.065], [7.187, 6.822, 15.824], [4.137, 7.277, 14.476]]}, "structure_after_r2SCAN": {"cell_angstrom": [10.5, 10.5, 29.0], "elements": "Si O O O O O O Si O Si O O Si O Si Si O O O O O O O Si O Si Si Si O Si O O Si O Si O O O Si Si O O O O O O Si Si O O O O O O Si Si O O O O O Si Si O O O O Si O Si O Si Hf O O Hf O O Hf Hf Hf O O Hf O O Hf O O O O O O Hf Hf O O Hf O O O O O O O O Hf O O Hf O O Hf Hf O O Hf O O O O O O Hf O Hf O O O Hf O O O Hf Hf Hf Hf O O O O O Hf Hf O O Sn Sn O O O Sc O O O Sn O O O Sn Sn O O Sn O O Sc", "tags": "11101010101011101001100101010110001111101001011000011100110100110100000121111222111222112121221211121112111222122122121122212111121221212121222211111111111111111111111", "positions_angstrom": [[8.675, 2.897, 11.329], [3.113, 8.032, 11.36], [3.758, 3.011, 13.956], [4.388, 4.452, 6.002], [1.685, 8.523, 9.227], [7.135, 4.186, 5.935], [3.305, 0.303, 13.805], [8.097, 5.47, 6.31], [7.154, 2.643, 11.999], [2.338, 1.19, 5.746], [6.283, 1.335, 9.74], [5.652, 2.505, 7.379], [5.713, 6.296, 8.98], [7.131, 6.391, 9.772], [10.204, 2.307, 13.772], [0.326, 8.301, 8.371], [9.352, 0.952, 13.732], [5.387, 7.601, 7.98], [7.51, 8.94, 6.913], [8.7, 1.351, 10.757], [3.917, 5.996, 12.81], [2.685, 3.723, 7.714], [7.8, 0.941, 7.504], [2.798, 1.749, 13.506], [9.202, 10.196, 5.358], [7.088, 1.194, 11.134], [0.176, 9.542, 5.689], [3.468, 6.442, 11.267], [9.549, 5.746, 5.609], [2.284, 1.432, 10.586], [9.603, 6.228, 10.38], [5.148, 8.707, 5.718], [6.307, 1.23, 8.151], [0.181, 9.492, 7.303], [1.816, 8.82, 10.812], [6.017, 4.866, 14.659], [2.255, 5.4, 11.094], [4.57, 6.243, 10.105], [8.456, 5.468, 9.509], [5.132, 10.328, 5.974], [9.891, 3.136, 12.402], [1.743, 5.409, 5.774], [5.978, 4.854, 8.216], [2.64, 2.265, 11.932], [0.517, 6.892, 7.581], [3.437, 1.709, 9.456], [7.345, 5.909, 14.359], [0.481, 6.482, 6.007], [0.49, 7.967, 5.221], [2.345, 2.781, 5.289], [3.814, 0.568, 5.429], [8.927, 0.592, 16.302], [9.555, 8.49, 9.341], [1.287, 2.091, 13.991], [2.765, 4.144, 6.144], [6.256, 7.944, 6.649], [8.522, 3.985, 10.168], [4.887, 1.988, 18.806], [8.501, 5.274, 7.886], [1.98, 10.427, 11.035], [6.557, 0.323, 5.311], [7.849, 10.387, 6.242], [9.309, -0.177, 14.911], [0.48, 8.255, 11.535], [1.267, 0.123, 5.117], [1.15, 2.241, 9.674], [5.297, 0.058, 7.6], [2.272, 2.344, 8.459], [1.971, 1.234, 7.33], [5.749, 4.013, 6.825], [7.004, 6.656, 6.03], [9.573, 7.803, 10.826], [10.563, 1.733, 23.566], [5.317, -0.231, 19.849], [7.293, 3.494, 20.304], [1.481, 8.821, 16.255], [10.506, 7.024, 16.234], [4.165, 3.482, 23.993], [2.723, 6.98, 22.471], [5.314, 5.23, 23.559], [6.166, 5.17, 16.882], [10.527, 3.581, 19.964], [5.023, 9.708, 17.261], [10.561, 5.232, 23.574], [6.563, 5.231, 21.974], [6.605, -0.02, 23.94], [3.567, 3.451, 18.338], [5.081, 4.842, 18.796], [9.414, 6.983, 24.001], [4.67, 6.543, 16.672], [9.417, -0.011, 24.001], [10.312, 1.73, 18.092], [9.414, 3.481, 23.996], [5.312, 8.728, 23.564], [1.185, 8.733, 19.772], [1.313, 8.725, 21.989], [1.392, 5.092, 14.257], [0.987, 1.835, 19.794], [9.767, 3.139, 15.105], [1.356, 3.484, 23.939], [7.745, 7.038, 20.435], [6.581, 6.884, 13.361], [2.516, -0.169, 20.184], [3.841, 8.729, 22.177], [7.597, 5.676, 18.257], [2.576, 8.44, 18.216], [1.138, 5.172, 19.904], [9.092, 1.733, 22.177], [1.357, -0.018, 23.939], [7.978, 6.982, 22.467], [10.482, -0.034, 19.966], [4.165, 6.98, 23.992], [10.564, 8.732, 23.576], [6.622, 5.393, 19.956], [9.092, 8.734, 22.19], [3.837, 5.231, 22.176], [7.027, 8.874, 13.053], [1.32, 1.731, 21.984], [5.309, 7.239, 19.567], [7.807, -0.049, 20.35], [1.311, 5.235, 21.987], [3.844, 1.729, 22.182], [6.606, 3.487, 23.939], [6.544, 1.585, 19.861], [4.166, -0.022, 23.995], [6.648, 8.754, 19.832], [2.41, 5.242, 18.244], [6.542, -0.019, 11.991], [8.043, 8.693, 18.278], [7.979, -0.017, 22.473], [2.469, 6.961, 20.326], [9.09, 5.233, 22.186], [6.605, 6.977, 23.935], [9.201, 6.973, 17.783], [7.976, 3.484, 22.467], [3.774, 0.161, 18.486], [5.312, 1.73, 23.572], [10.474, 6.796, 19.354], [6.566, 1.737, 21.989], [0.263, 9.668, 15.013], [1.355, 6.983, 23.949], [6.566, 8.726, 21.982], [2.727, 3.48, 22.466], [2.728, -0.021, 22.468], [2.606, 3.55, 20.302], [7.139, 3.377, 16.371], [3.715, 6.802, 18.467], [4.351, 10.077, 15.393], [7.79, 1.528, 18.334], [4.491, 3.707, 16.56], [2.921, 8.045, 15.187], [2.459, 4.482, 12.802], [8.186, 9.247, 14.544], [10.579, 8.982, 17.924], [5.756, 1.017, 15.105], [9.166, -0.028, 18.341], [2.402, 1.829, 18.335], [8.796, 5.416, 13.916], [5.282, 8.783, 14.225], [10.268, 5.233, 15.261], [5.502, 2.896, 15.036], [2.676, -0.033, 16.562], [8.375, 8.259, 11.752], [8.941, 2.713, 16.98], [9.72, 4.69, 17.145], [7.5, 6.448, 15.907], [4.453, 6.992, 14.532]]}, "run_times": ["melt and quench of 2 cells with the learned potential PET-MAD, 64 runs (167 atoms): 2,119 to 5,516 s each on 4 vCPUs (AMD EPYC, Intel Xeon).", "r²SCAN relaxation, 127 runs (167 atoms): 116 to 1,240 s each on 16 vCPUs (AMD EPYC, Intel Xeon).", "HSE06 single point, 4 runs (167 atoms): 439 to 842 s each on 16 vCPUs (AMD EPYC, Intel Xeon)."]}